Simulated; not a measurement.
{"formula": "PbCrO4", "space_group": "P2_1/c", "property": "relaxed structure and ground state", "method": {"name": "r²SCAN+rVV10", "program": "dft", "spin_orbit_shift_from": {"band gap": "r²SCAN+rVV10+SOC", "formation energy": "r²SCAN+rVV10+SOC"}, "in_general": "The crystal is relaxed with density functional theory in a plane-wave PAW code, using r²SCAN+rVV10, with spin. That is r²SCAN, a meta-GGA functional, with the nonlocal rVV10 term for dispersion forces. DFT starts from a learned potential's guess (PET-MAD or PET-OMat) where that lies near the starting structure, and from the starting structure too where the guess goes far. A few collinear magnetic orders are tried wherever a moment survives, and the relaxation keeps the starting symmetry unless such an order lowers it. All this is at 0 K, for perfectly ordered crystals, without zero-point energy, spin–orbit coupling or a Hubbard U."}, "structure": {"cell": {"a": 6.76, "b": 7.371, "c": 8.688, "beta": 127.53}, "sites": [["Pb", "4e", 0.1728, 0.1452, 0.2782], ["Cr", "4e", 0.3239, 0.6655, 0.2018], ["O", "4e", 0.1428, 0.6546, 0.6266], ["O", "4e", 0.1999, 0.5074, 0.2521], ["O", "4e", 0.3453, 0.6015, 0.0302], ["O", "4e", 0.3906, 0.2135, 0.1116]], "relaxed_in": "r²SCAN+rVV10", "starting_structure": "a measured one from the Crystallography Open Database", "before_relaxation": {"space_group": "P2_1/c", "cell": {"a": 6.799, "b": 7.438, "c": 8.727, "beta": 127.11}, "sites": [["Pb", "4e", 0.1756, 0.1455, 0.2787], ["Cr", "4e", 0.3192, 0.6636, 0.2011], ["O", "4e", 0.1355, 0.6575, 0.6245], ["O", "4e", 0.1964, 0.5042, 0.2538], ["O", "4e", 0.3437, 0.5999, 0.0295], ["O", "4e", 0.396, 0.2141, 0.1141]]}}, "values": {"volume_Å3_per_atom": 14.31, "density_g_per_cm3": 6.25, "formation_energy_eV_per_atom": -1.797, "cohesive_energy_eV_per_atom": 4.84, "band_gap_eV": 1.96, "least_direct_gap_eV": 2.04, "formation_energy_with_spin_orbit_eV_per_atom": -1.736, "band_gap_with_spin_orbit_eV": 1.89, "magnetic_order": "none"}, "measured": ["Measured at an unlisted temperature: a = 6.799 Å, b = 7.438 Å, c = 8.727 Å and β = 127.11° (Effenberger and Pertlik, Zeitschrift für Kristallographie, 1986; COD 9015975). The relaxed volume is 2.5% smaller. In the measured cell, the relaxed fractional coordinates put every atom within 0.05 Å of its measured place."], "notes_on_the_results": {"notes": ["Relaxed PbCrO₄: space group P2_1/c, 24 atoms in the primitive cell, 14.31 Å³ per atom, 6.25 g/cm³", "Neighbours: Pb has 8 O at 2.52 to 2.79 Å [1 more O at 3.09 Å]. Cr has 4 O (1 at 1.63, 1 at 1.64 and 2 at 1.65 Å) [CrO₄ tetrahedron, angles 105 to 112°]. O1 has 1 Cr at 1.65 Å and 2 Pb at 2.52 and 2.79 Å. O2 has 1 Cr at 1.64 Å and 2 Pb at 2.58 and 2.69 Å. O3 has 1 Cr at 1.65 Å and 2 Pb at 2.52 and 2.62 Å. O4 has 1 Cr at 1.63 Å and 2 Pb at 2.54 and 2.67 Å. The shortest Pb–Cr distance is 3.30 Å.", "Formation energy: −1.797 eV per atom, from fcc Pb (space group Fm-3m), antiferromagnetic bcc Cr (space group Im-3m) and O₂ molecules.", "Magnetism: no moments survive from a start with parallel spins.", "Band gap (r²SCAN+rVV10): 1.96 eV, indirect, from a point near k = (0.45, 0, −0.27) to the zone-boundary point k = (0.5, 0, 0). At their nearest, the two edges' k-points lie 0.29 Å⁻¹ apart. The least direct gap is 2.04 eV, at a point near k = (0.48, 0.02, −0.17). Here k is in the reciprocal axes of the conventional cell.", "Band gap in r²SCAN+rVV10, with spin–orbit coupling: 1.89 eV, against 1.96 eV without it. With it the least direct gap is 1.97 eV.", "In r²SCAN+rVV10 the coupling raises the formation energy by 0.061 eV per atom, to −1.736."]}, "run_times": {"this_calculation": ["The learned potential PET-OMat, first guess at the structure, which DFT may not use (24 atoms): 9 s on 4 vCPUs (AMD EPYC).", "r²SCAN+rVV10 single point (24 atoms, 36 k-points, spin-polarised): 68 s on 16 vCPUs (Intel Xeon).", "r²SCAN+rVV10 single point (24 atoms, 3×3×3 k-mesh): 30 s on 4 vCPUs (Intel Xeon).", "r²SCAN+rVV10 relaxation, 2 runs (24 atoms): 40 s (126 k-points, 2 steps) and 1.8 min (36 k-points, 13 steps) on 16 vCPUs (AMD EPYC).", "r²SCAN+rVV10 single point with band energies, 3 runs (24 atoms, 36 k-points): from 16 s (bands at 59 k-points) to 17 s (bands at 15 k-points) on 16 vCPUs (AMD EPYC), summing to 50 s.", "r²SCAN+rVV10+SOC single point with band energies (24 atoms, 3×3×3 k-mesh, bands at 16 k-points): 1.9 min on 16 vCPUs (Intel Xeon).", "Together these used 1.7 vCPU-hours."]}}